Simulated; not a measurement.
{"step": "CCHCHCC* → CCHCHC* + C*", "face": "RuAl(110)", "about": "Part of a network of reactions for the thermal atomic layer deposition of RuAl on itself. The slab was cut from the crystal at rev-vdW-DF2's lattice (a = 2.993 Å), and is 6.3 Å thick, with its lowest 50% of atoms held and Al and Ru outermost. In rev-vdW-DF2 its surface energy is 42% above that of the lowest face that was tried, (100), at chemical potentials midway between those of the film's equilibria with its two neighbouring solids. In rev-vdW-DF2's tests of this slab with Cl, CO and an adatom, a finer k-mesh than the energies' moved an energy of adsorption by up to 0.007 eV (0.4%), a wider cell (where the site was the same) by 0.01 eV (0.6%), and more held layers by 0.05 eV (2.7%), where the percentages are of those energies' mean size. The clean slab has no moment in rev-vdW-DF2, but r²SCAN+rVV10 has a magnetic state that is 1 meV an atom lower, which isn't used.", "method": "Plane-wave PAW DFT in our DFT code. rev-vdW-DF2 made the structures and vibrations, from starts that learned potentials proposed, and r²SCAN+rVV10, optB88-vdW and RPBE are single points on those structures. optB88-vdW is close kin to rev-vdW-DF2, so their agreement shows little, and RPBE has no dispersion, so it binds large fragments too weakly. A star marks what is adsorbed. Each fragment is alone in its cell on a clean face, where a film that grows is crowded and rough. Energies are electronic, with no zero-point energy unless they say so. The slab is Al32Ru32, with its lowest 32 atoms held, in a cell of 1.01 nm² by 22.5 Å, with a dipole correction. Its k-mesh is 2×2 shifted for structures and 3×3 for energies, which are extrapolated from a Gaussian smearing of 0.2 eV. Each energy had a search for lower electronic states. rev-vdW-DF2's also tested for a magnet, and the other methods have spin only where it found one. Wavenumbers are with the slab held still, so by the reduced mass the stretch of a bond to one of its atoms is too low, by up to about half where that atom is much the lighter. Reactants and products are each at their lowest found, and apart, from runs that aren't among those timed here. Atoms count as bonded within 1.22 times the sum of their covalent radii plus 0.1 Å, and hollows of different stacking aren't told apart.", "search": "The learned potential PET-MAD began 18 scans and 40 guesses with the bonds half made, and refined the lowest, which it also tried at 24 other places. Another learned potential climbed from 32 copies of the lowest tops. DFT tried 3 of the lowest paths, and a lower one may exist. Moves between sites and conformers are taken to be faster than the step. One calculator jumped between all these structures, which is the likely cause of any warning on its trajectory's energy.", "known_errors": ["Against 15 barriers of small molecules on Ru, Rh, Ir and NiAl, derived from measurements (three are those of functionals that match molecular beams, one of them RPBE), the mean absolute error was 0.41 eV (46% of the mean size) in rev-vdW-DF2, 0.50 (55%) in r²SCAN+rVV10, 0.35 (39%) in optB88-vdW and 0.16 (18%) in RPBE. On average rev-vdW-DF2 put the 7 from the gas 0.56 eV (77%) too low, the 5 splittings on the surface 0.29 eV (31%) too low and the 3 recombinations 0.28 eV (22%) too high. In rev-vdW-DF2, 29 differences between them of over 0.2 eV (0.87 on average) were 58% off, and 86% had the right sign. So rev-vdW-DF2 missed our pass mark (0.2 eV and 25%, with differences under 50% off and 85% right in sign). RPBE met it. Trends between faces are barely tested. No measured case had a halogen, a precursor or a large ligand, or was on Mo or a silicide.", "A random 162 steps were searched again on PET-MAD alone, about three times as hard and from another seed. In rev-vdW-DF2 its top was over 0.1 eV lower (about 14% of a typical barrier) in 24, and that much higher in 11. Only 10 of the lower ones were converged saddles that lead to the products, and those were at most 0.5 eV lower.", "As a test of the program alone, VASP made r²SCAN+rVV10 single points on the same structures for 1099 steps of smaller fragments without spin. Its barriers differed from our DFT code's by a mean 0.004 eV (0.6% of their mean size), and by at most 0.03."], "outcome": "The top is a saddle that was converged on DFT's forces, with a negative curvature along its mode. DFT relaxations from its two sides gave the structures before and after it. Those could stop at 0.05 eV/Å, so either may be a shelf and no true minimum.", "top_above_the_reactants_eV": {"rev-vdW-DF2": 1.22, "r²SCAN+rVV10": 1.09, "optB88-vdW": 1.31, "RPBE": 1.28, "range": "0.22 eV, 18% of their mean size (0.22 eV without RPBE)"}, "reaction_energy_eV": {"rev-vdW-DF2": -0.14, "r²SCAN+rVV10": -0.25, "optB88-vdW": -0.09, "RPBE": -0.17, "range": "0.16 eV, 98% of their mean size (0.16 eV without RPBE)", "signs": "agree"}, "rates": {"about": "By transition-state theory, at kT/h over the highest in free energy of the top and the two sides, with no tunnelling, diffusion or count of equivalent paths. Where two fragments meet, a constant is per site, and is to be multiplied by both coverages. The adsorbate's atoms vibrate harmonically on a rigid slab, with imaginary modes and those under 50 cm⁻¹ raised to that, which understates the entropy of what is loosely bound.", "°C": [200, 300, 400], "forward": {"rev-vdW-DF2_zero_point_change_to_the_top_eV": -0.05, "rev-vdW-DF2_prefactor_over_the_top_at_300_°C_per_s": "6.8e+12", "log10_rate_constant_per_s": {"rev-vdW-DF2": [0.4, 2.6, 4.1], "r²SCAN+rVV10": [1.7, 3.7, 5.1], "optB88-vdW": [-0.6, 1.8, 3.5], "RPBE": [-0.3, 2.0, 3.7], "range": [2.3, 1.9, 1.6], "range_without_RPBE": [2.3, 1.9, 1.6]}}, "backward": {"rev-vdW-DF2_zero_point_change_to_the_top_eV": 0.0, "rev-vdW-DF2_prefactor_over_the_top_at_300_°C_per_s": "3.0e+12", "log10_rate_constant_per_s": {"rev-vdW-DF2": [-2.0, 0.5, 2.3], "r²SCAN+rVV10": [-1.9, 0.6, 2.4], "optB88-vdW": [-2.5, 0.1, 2.0], "RPBE": [-3.0, -0.3, 1.6], "range": [1.1, 0.9, 0.8], "range_without_RPBE": [0.6, 0.5, 0.4]}}}, "in_rev-vdW-DF2": {"apart": {"CCHCHCC*": "C to 1 Al and 2 Ru (×3)", "C*": "C to 2 Al and 2 Ru", "CCHCHC*": "C to 1 Al and 2 Ru (×2)"}, "along_the_path": {"before": {"eV_against_the_top_on_the_structures_mesh": -1.14, "parting_C1–C2_Å": 1.36, "bonded": "C to 1 Al and 2 Ru (×2); C to 1 Al and 1 Ru; C to 1 Ru"}, "top": {"eV_against_the_top_on_the_structures_mesh": 0.0, "parting_C1–C2_Å": 2.06, "bonded": "C to 1 Al and 2 Ru (×2); C to 2 Al and 2 Ru; C to 1 Ru (×2)"}, "after": {"eV_against_the_top_on_the_structures_mesh": -0.72, "parting_C1–C2_Å": 3.0, "bonded": "C to 1 Al and 2 Ru (×2); C to 2 Al and 2 Ru; C to 1 Ru (×2)"}}, "at_the_top": {"bonds_to_the_slab_Å": {"C1–Ru(s)": [1.89, 1.9], "C1–Al(s)": [2.16], "C2–Al(s)": [2.04, 2.15], "C2–Ru(s)": [2.23, 2.3], "C3–Ru(s)": [2.32], "C5–Ru(s)": [2.26], "C7–Ru(s)": [1.88, 2.08], "C7–Al(s)": [2.42]}, "own_bonds_Å": {"C2–C3": 1.43, "C3–H4": 1.1, "C3–C5": 1.44, "C5–H6": 1.09, "C5–C7": 1.42}, "bader_charge_e": -2.34, "bader_charges_e": {"C1": -0.72, "C2": -0.99, "C3": -0.03, "H4": 0.07, "C5": -0.06, "H6": 0.07, "C7": -0.68}, "work_function_eV": {"clean": 4.91, "with_it": 4.58}, "d_band_centre_of_the_bonded_atoms_when_clean_eV": -0.83, "largest_move_of_a_slab_atom_Å": 0.31, "wavenumbers_cm-1": "335i 182 224 281 349 368 414 451 470 548 604 711 813 904 1028 1171 1203 1285 1363 3018 3047", "structure_Å": "C1 0.00 0.00 1.17; C2 0.35 -2.03 1.12; C3 1.24 -2.42 2.17; H4 1.67 -1.68 2.86; C5 1.68 -3.78 2.31; H6 2.37 -4.03 3.12; C7 1.28 -4.73 1.34; Al(s) 1.54 -0.77 -0.14; Ru(s) 0.44 1.49 0.11; Ru(s) -1.26 -0.90 0.08; Al(s) -0.62 -3.40 -0.02; Ru(s) 2.07 -3.21 0.16; Al(s) 3.02 -5.78 0.03; Ru(s) 0.38 -5.79 0.08"}}, "run_times": ["a search for a fragment's poses with the learned potential PET-MAD (71 atoms): 333 s on 16 vCPUs (Intel Xeon).", "a search for a step's saddles with the learned potential PET-MAD (71 atoms): 281 s on 16 vCPUs (AMD EPYC).", "rev-vdW-DF2 search for a saddle and its ends in our DFT code, with the learned potential PET-MAD choosing the steps, 2 runs (71 atoms): 270 to 364 s each on 16 vCPUs (AMD EPYC).", "rev-vdW-DF2 relaxation of a slab in our DFT code (64 atoms): 22 s on 16 vCPUs (AMD EPYC).", "rev-vdW-DF2 single point on a slab in our DFT code, with a search for lower electronic states, 3 runs (64 to 71 atoms): 40 to 566 s each on 16 vCPUs (Intel Xeon).", "r²SCAN+rVV10 single point on a slab in our DFT code, with a search for lower electronic states, 2 runs (64 to 71 atoms): 60 to 91 s each on 16 vCPUs (AMD EPYC).", "optB88-vdW single point on a slab in our DFT code, with a search for lower electronic states, 2 runs (64 to 71 atoms): 49 to 61 s each on 16 vCPUs (Intel Xeon).", "RPBE single point on a slab in our DFT code, with a search for lower electronic states, 2 runs (64 to 71 atoms): 22 to 38 s each on 16 vCPUs (AMD EPYC, Intel Xeon).", "searches for saddles and their ends with a learned potential, and not DFT (71 atoms): 16 s on one shared H100.", "rev-vdW-DF2 force constants of an adsorbate by finite differences in our DFT code, 2 runs (71 atoms): 364 to 939 s each on 16 vCPUs (Intel Xeon)."]}